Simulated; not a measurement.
{"formula": "ZrNbRh6", "space_group": "P6_3/mmc", "property": "electric field gradients and quadrupole couplings", "method": {"name": "r²SCAN", "program": "dft", "known_error": "In our tests on 74 crystals, 83 quadrupole couplings of various elements lay typically 10% from the measured ones, and within 25% four times in five, though small ones can be far off."}, "notes": ["The gradients are for atoms at rest. Vzz is the tensor's principal value of largest size. A coupling is the size of eQVzz/h, for the isotope's tabulated quadrupole moment Q (Stone, IAEA, INDC(NDS)-0833, 2021). A site's number counts its element's sites in the structure's order."], "caution": "Some of these results are doubtful; see the notes after them.", "structure": {"cell": {"a": 5.526, "c": 8.951}, "sites": [["Zr", "2c", "1/3", "2/3", 0.25], ["Nb", "2a", 0, 0, 0], ["Rh", "6g", 0.5, 0, 0], ["Rh", "6h", 0.8304, 0.6608, 0.25]], "relaxed_in": "r²SCAN", "starting_structure": "a calculated one, made by putting other elements into a structure from the Materials Project or the Crystallography Open Database and relaxing it with the learned potential PET-OMat"}, "values": {"sites": {"Zr": {"Vzz_1e21_V_per_m2": -0.71, "asymmetry": 0.0, "isotope": "91Zr", "quadrupole_coupling_size_MHz": 3.02, "highest_NQR_line_MHz": 0.905}, "Nb": {"Vzz_1e21_V_per_m2": -2.79, "asymmetry": 0.0, "Vzz_axis": "along c", "isotope": "93Nb", "quadrupole_coupling_size_MHz": 21.6, "highest_NQR_line_MHz": 3.6}, "Rh1": {"Vzz_1e21_V_per_m2": -5.66, "asymmetry": 0.15}, "Rh2": {"Vzz_1e21_V_per_m2": 3.63, "asymmetry": 0.78}}}, "ground_state": {"method": "r²SCAN", "program": "dft", "energy_above_hull_meV_per_atom": 13, "magnetic_order": "none"}, "notes_on_the_results": {"notes": ["By Löwdin's projections, Nb's d orbitals hold 4.14 electrons, and dxy + dx²−y² − (dxz + dyz)/2 − dz² is −0.06, with z along the axis of Vzz. These counts move charge from anions to cations, so they compare only between sites with like neighbours, and to about 0.03 electron. A positive imbalance makes Vzz more positive, but uneven p orbitals, which aren't counted, often outweigh it.", "At Zr, Rh1 and Rh2, a coarser mesh of k-points may change the gradient by up to a quarter, or by 0.04 × 10²¹ V/m² where it is small."]}, "run_times": {"this_property": ["r²SCAN single point with electric field gradients (16 atoms, 1,008 k-points): 13 s on 16 vCPUs (AMD EPYC).", "r²SCAN single point with electric field gradients (16 atoms, 486 k-points): 36 s on 4 vCPUs (AMD EPYC).", "r²SCAN single point (16 atoms, 486 k-points): 36 s on 4 vCPUs (AMD EPYC).", "Together these used 8.3 vCPU-minutes."]}}